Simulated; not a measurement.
{"formula": "TiCu3", "space_group": "Pmmn", "property": "plasma frequency and Fermi velocity", "method": {"name": "r²SCAN", "program": "The DFT code and BoltzTraP2 26.3.1", "known_error": "In our tests on 28 metals, its plasma frequencies missed the measured ones by 13% in the median and were mostly too high, most of all in the magnets Fe and FeSn, at 1.7 and 2.6 times the measured."}, "notes": ["BoltzTraP2 interpolated the bands from 330 irreducible k-points. The sums over the Fermi surface are at 300 K, without spin–orbit coupling. The plasma frequency is Drude's, unscreened. All electrons are taken to have one mean free path λ, which isn't calculated. Correlations that make electrons heavier are left out."], "structure": {"origin_choice": 2, "cell": {"a": 4.273, "b": 5.374, "c": 4.389}, "sites": [["Ti", "2a", 0.25, 0.25, 0.1598], ["Cu", "2b", 0.25, 0.75, 0.182], ["Cu", "4e", 0.25, 0.5035, 0.6667]], "relaxed_in": "r²SCAN", "starting_structure": "a calculated one from the Materials Project"}, "values": {"plasma_frequency_eV": 3.6, "rms_fermi_velocity_1e5_m_per_s": 3.13, "resistivity_times_mean_free_path_1e-16_ohm_m2": 12.6, "lowest_plasma_frequency_eV": 3.14, "highest_plasma_frequency_eV": 4.29, "resistivity_times_mean_free_path_along_best_axis_1e-16_ohm_m2": 8.67, "resistivity_times_mean_free_path_along_worst_axis_1e-16_ohm_m2": 17.1}, "ground_state": {"method": "r²SCAN", "program": "dft", "energy_above_hull_meV_per_atom": 7, "magnetic_order": "none"}, "notes_on_the_results": {"notes": ["The plasma frequency is 4.29 eV along b, 3.28 along a and 3.14 along c, with a root mean square of 3.60.", "The resistivity times λ is 8.67 × 10⁻¹⁶ Ω m² along b, 15.5 along a and 17.1 along c, with a harmonic mean of 12.6."]}, "run_times": {"this_property": ["r²SCAN single point with band energies (8 atoms, 480 k-points, bands at 140 k-points): 27 s on 4 vCPUs (AMD EPYC).", "r²SCAN single point with band energies, 2 runs (8 atoms, 480 k-points): 10 s (bands at 320 k-points) and 18 s (bands at 330 k-points) on 16 vCPUs (AMD EPYC).", "BoltzTraP2, band interpolation and Boltzmann transport, 2 runs (8 atoms, 6 bands): 3 s (140 irreducible k-points) and 3 s (330 irreducible k-points) on 4 vCPUs (AMD EPYC).", "Together these used 9.7 vCPU-minutes."]}}